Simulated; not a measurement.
{"formula": "CaLaAl", "space_group": "R-3m", "property": "optical response and colour of a metal", "method": {"name": "r²SCAN", "program": "dft", "known_error": "In our tests on 21 metals, its reflectance near 633 nm missed the measured one by 4 percentage points in the median, but by 19 to 28 in copper, TiN and AuAl₂, and in an earlier test by 38 in VN."}, "notes": ["The spectrum is that of independent particles, without local fields or spin–orbit coupling. The free electrons' damping isn't calculated, but taken as 0.1 eV. The transitions between bands are smeared by 0.1 eV, and their lifetimes, which would smooth peaks and dips, are left out.", "A reflectance is a flat surface's at normal incidence, and the colour is that of its mirror reflection in daylight. They and ε are means over polarisations. The film is free-standing and has that mean ε, and the sunlight is AM1.5G. The sphere is far smaller than the wavelength, and a value for a range is a mean over photon energy.", "r²SCAN misplaces the f levels of La, so the transitions from or to them are unreliable."], "caution": "Some of these results are doubtful; see the notes after them.", "structure": {"cell": {"a": 5.385, "c": 22.335}, "sites": [["Ca", "6c", 0, 0, 0.2036], ["La", "6c", 0, 0, 0.3735], ["Al", "6c", 0, 0, 0.0599]], "relaxed_in": "r²SCAN", "starting_structure": "a calculated one from the Alexandria database"}, "values": {"unscreened_plasma_energy_of_free_electrons_eV": null, "polarisation_of_plasmon_and_onset": "none, as they are those of the mean ε", "lowest_plasmon_eV": null, "interband_onset_eV": null, "reflectance_percent": {"450 nm": 57, "550 nm": 62, "633 nm": 60, "650 nm": 60}, "permittivity_at_633_nm": {"ε1": -3.3, "ε2": 26}, "interband_ε2": {"0.5 eV": 26, "0.75 eV": 27, "1 eV": 30, "1.25 eV": 34, "1.5 eV": 31, "2 eV": 25, "3 eV": 10, "5 eV": 3.8}, "plasmonic_quality_−ε1/ε2_at_633_nm": 0.13, "colour_CIELAB": {"L*": 83, "a*": -3, "b*": 3, "C*": 5}, "sunlight_absorbed_by_an_opaque_piece_percent": 42, "daylight_through_a_10_nm_film_percent": 20, "width_of_hyperbolic_range_eV": 0.0, "absorption_of_a_small_sphere_in_water_um2_per_um3": {"400 to 700 nm": 17, "700 to 1350 nm": 3.9}, "mean_interband_ε2_from_800_to_2500_nm": 30}, "ground_state": {"method": "r²SCAN", "program": "dft", "energy_above_hull_meV_per_atom": 56, "magnetic_order": "none"}, "notes_on_the_results": {"notes": ["In this method it is a semimetal, whose few free carriers depend on how the Fermi level is smeared. Their plasma energy comes out about 1.0 eV (0.7 across c and 1.4 along c), which is too rough to count as a value, and the plasmon gets none either.", "Up to 8 eV, the mean ε₂ of the transitions between bands has a local peak of 34 at 1.3 eV. It is already over 1 at 0.3 eV, the lowest energy that is looked at, so no onset is given.", "At 633 nm, by axis, ε is −5.2 + 27i across c and 0.53 + 25i along c. Depending on the polarisation, it reflects 62% across c and 57% along c, a contrast of 5 points.", "The absorption of a small sphere of it in water has no strong, clear peak between 0.5 and 5 eV, but rises to 138 μm² per μm³ by 5 eV. The sphere's plasmon needs ε₁ near −3.5 and a small ε₂.", "From 0.3 eV, the lowest energy that is looked at, to 0.68 eV, ε₁ is negative for one polarisation and positive for another, and that is the widest of several such stretches. But to count as hyperbolic it has to be larger in size than ε₂ in both, and no such range is 0.05 eV wide. Within that stretch it comes nearest at 0.52 eV, where ε is 39 + 19i across c and −15 + 36i along c.", "The remaining notes are on the crystal's structure and ground state.", "The crystal lies 56 meV per atom above another structure of this formula, one from OQMD in space group P6_3/mmc.", "The ground state's bands, in r²SCAN, touch or overlap only slightly, and that functional can close a real gap."]}, "run_times": {"this_property": ["r²SCAN single point with independent-particle optics (6 atoms, 196 k-points, 110 bands, k·p interpolation between the k-points): 62 s on 4 vCPUs (Intel Xeon)."]}}